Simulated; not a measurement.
{"formula": "Ti2Pd5Au", "space_group": "Pbam", "property": "magnetic ground state among collinear orders", "method": {"name": "r²SCAN", "program": "dft", "known_error": "On metals with no moment on V to Ni or in an f shell in our tests, it told rightly whether a magnet has a net moment or is an antiferromagnet in 4 of 7, gave moments to 7 of 18 that have no magnetic order, and made weak magnets' moments several times too large. Its competing phases and elements may have used any of our builds. Put on one zero, their energies agreed within 0.13 meV per atom in nine of ten, but about one magnetic run in fifty ended in another state."}, "notes": ["The moments are spins alone, and a site's is that within a sphere whose radius is about 0.4 of its atom's shortest bond.", "The values with spin–orbit coupling rest on a further run, with no atom moved and the spins started along c. All the others leave it out.", "r²SCAN can give a metal moments that are too large, or that the real one lacks, and can choose the wrong order."], "caution": "Some of these results are doubtful; see the notes after them.", "values": {"magnetic_order": "antiferromagnetic", "kind_of_order_is_decided_in_this_method": true, "net_moment_μB_per_formula_unit": 0.0, "site_moments_μB": {"Ti": [0.59, -0.59]}, "with_spin_orbit": {"sizes_of_spin_moments_μB": {"Ti": 0.59}}, "without_it_on_the_same_k_points": {"sizes_of_spin_moments_μB": {"Ti": 0.6}}, "list_of_orders": [{"order": "the ground state's order (spins opposed in all of the Ti–Ti pairs at 3.84 Å, all at 3.89 Å and all at 3.95 Å)", "energy_meV_per_magnetic_atom": -8.6}, {"order": "parallel spins", "energy_meV_per_magnetic_atom": 0}, {"order": "spins opposed in none of the Ti–Ti pairs at 3.84 Å, none at 3.89 Å and all at 3.95 Å", "energy_meV_per_magnetic_atom": 4.4}, {"order": "spins opposed in half of the Ti–Ti pairs at 3.84 Å, all at 3.89 Å and none at 3.95 Å", "energy_meV_per_magnetic_atom": 10.5}]}, "structure": {"cell": {"a": 5.542, "b": 11.085, "c": 3.947}, "sites": [["Ti", "4g", 0.2355, 0.1303, 0], ["Pd", "2b", 0, 0, 0.5], ["Pd", "4g", 0.2466, 0.3744, 0], ["Pd", "4h", 0.0082, 0.7505, 0.5], ["Au", "2d", 0, 0.5, 0.5]], "relaxed_in": "r²SCAN", "starting_structure": "a calculated one from the Alexandria database"}, "ground_state": {"method": "r²SCAN", "program": "dft", "energy_above_hull_meV_per_atom": 53}, "notes_on_the_results": {"notes": ["By their coarse meshes of k-points, the list's energies can be several meV off.", "Spins are opposed in all of the Ti–Ti pairs at 3.84 Å and in all at 3.89 Å.", "This is the lowest state found from 14 collinear starts. The list's distances and energies, per Ti, are from rougher runs with fewer k-points, on the structure relaxed from parallel spins. With the full k-points, and relaxed only where that promised a gain, this state lies 7.3 meV per Ti below parallel spins. Relaxing this order promised next to no gain, so its structure is the one to which the parallel start relaxed. The list leaves out further states, from +11.6 up."]}}